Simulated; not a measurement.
{"fragment": "Ir(Me-amd)(CO)2", "formula": "IrC6H9N2O2", "covered_by": "B*, 37 in the cell, or 23.0 a nm²", "abbreviations": {"Me-amd": "N,N'-dimethylacetamidinate, C4H9N2"}, "face": "Ir(111)", "about": "Part of a network of reactions for the thermal atomic layer deposition of Ir on itself. The slab was cut from the crystal at rev-vdW-DF2's lattice (a = 3.859 Å), and is 11.1 Å thick, with its lowest 67% of atoms held. In rev-vdW-DF2's tests of this slab with Cl, CO and an adatom, a finer k-mesh than the energies' moved an energy of adsorption by up to 0.02 eV (1.0%), a wider cell (where the site was the same) by 0.05 eV (2.3%), and more held layers by 0.06 eV (2.9%), where the percentages are of those energies' mean size.", "method": "Plane-wave PAW DFT in our DFT code. rev-vdW-DF2 made the structures and vibrations, from starts that learned potentials proposed, and r²SCAN+rVV10, optB88-vdW and RPBE are single points on those structures. optB88-vdW is close kin to rev-vdW-DF2, so their agreement shows little. RPBE has no dispersion, so it binds large fragments too weakly, to the slab and to each other. A star marks what is adsorbed. Energies are electronic, with no zero-point energy unless they say so. PET-MAD ran with D3 dispersion. The slab is Ir150, with its lowest 100 atoms held, in a cell of 1.61 nm² by 30 Å, with a dipole correction. Its k-mesh is 2×2 shifted for structures and 3×3 shifted for energies, which are extrapolated from a Gaussian smearing of 0.2 eV. Each energy had a search for lower electronic states. rev-vdW-DF2's also tested for a magnet, and the other methods have spin only where it found one. In a bond or a structure the slab's atoms are marked (s) and the layer's (l), and z is from the slab's highest atom under the layer alone. Atoms count as bonded within 1.22 times the sum of their covalent radii plus 0.1 Å, and hollows of different stacking aren't told apart. Wavenumbers are with the slab held still, so by the reduced mass the stretch of a bond to one of its atoms is too low, by up to about half where that atom is much the lighter. The layer is held still too, so the stretch of a heavy atom's bond to one of its light atoms can be several times too low. The layer serves as the surface. Its atoms stay near their places in the lowest arrangement found in which all touch the slab, and none of the slab's moves by over about 1.8 Å. Each energy is taken against that layer alone. Whatever the equation names is added to the whole layer. Whether such a layer would form, or last at a process's temperature, isn't tested here.", "the_layer_alone_in_rev-vdW-DF2": {"copies_by_their_bonds": {"B to 2 Ir": 13, "B to 3 Ir": 13, "B to 1 Ir": 10, "no bond to the slab": 1}, "contacts_of_bonding_length_between_copies": {"B–B": 57}}, "known_errors": ["Against 9 binding energies of H, O and small molecules on Ru, Rh and Ir, derived from measurements, the mean absolute error was 0.33 eV (29% of the mean size) in rev-vdW-DF2, 0.49 (43%) in r²SCAN+rVV10, 0.33 (29%) in optB88-vdW and 0.29 (25%) in RPBE. In rev-vdW-DF2, all of them were too strong. RPBE's error is mostly that of NH₃ and two alkanes, which it binds too weakly or not at all. In rev-vdW-DF2, 7 differences between them of over 0.2 eV (0.61 on average) were 25% off, and 100% had the right sign. So rev-vdW-DF2 missed our pass mark (0.2 eV and 25%, with differences under 50% off and 85% right in sign). Trends between faces are barely tested. No measured case had a halogen, a precursor or a large ligand, or was on Mo or a compound.", "In all 26 whole reactions that were checked against tabulated enthalpies (of metal halides, carbonyls and RuO₄), all four methods put the way from the gaseous precursor to the film too far uphill, by a mean 1.6 to 1.9 eV a molecule (47% to 57% of the mean size). Their spread doesn't show this error, and how it's shared among the steps is unknown.", "That check is of clean faces. Among spectators only two values were checked, water's binding among O on Ru and CO's barrier to burning among O on Rh (with 0.44 of a layer, against the measured 0.5), and the mean absolute error was 0.18 eV (20% of the mean size) in rev-vdW-DF2, 0.33 (37%) in r²SCAN+rVV10, 0.18 (21%) in optB88-vdW and 0.27 (30%) in RPBE. These are too few for a pass.", "A lower arrangement may exist. A fragment that is no step's reactant has seldom had such a start.", "Of 161 random states and tops on covered faces, a search twice as long from another seed found one lower by over 0.1 eV for 29 (18%), by 1.12 eV at most, and only a higher one for 25. It found one for 1 of the 2 that had none.", "In 14 random cases with no spin in the narrower cells, VASP's r²SCAN+rVV10 gave the saddles' heights over their two ends within 0.008 eV of this program's on average (1.0% of their mean size), and 0.04 eV at worst."], "search": "The learned potential PET-MAD relaxed 112 starts, and then 96 changes to the lowest. The starts brought the free molecule down onto the layer, and as that could bond its centre to the surface, 72 more were docked. Another learned potential relaxed the lowest again, with more starts. DFT relaxed 5 of the proposed structures. The given state is from one that was taken from the path of a step.", "reaction": "Ir(Me-amd)(CO)2(g) → Ir(Me-amd)(CO)2*", "its_energy_eV": {"covered": {"rev-vdW-DF2": -3.61, "r²SCAN+rVV10": -3.85, "optB88-vdW": -3.59, "RPBE": -1.48, "range": "2.37 eV, 76% of their mean size (0.26 eV without RPBE)", "signs": "agree"}, "clean": {"rev-vdW-DF2": -3.39, "r²SCAN+rVV10": -3.96, "optB88-vdW": -3.36, "RPBE": -1.46}}, "rise_from_the_clean_face_eV": {"r²SCAN+rVV10": 0.1, "optB88-vdW": -0.24, "RPBE": -0.02, "signs": "differ"}, "in_rev-vdW-DF2": {"bonded": "Ir to 4 B; N to 1 B", "bonded_on_the_clean_face": "Ir to 3 Ir; C to 1 Ir (×2)", "bonds_to_the_slab_Å": {"Ir1–B(l)": [2.09, 2.2, 2.34, 2.34], "N12–B(l)": [1.47]}, "own_bonds_Å": {"Ir1–N6": 2.21, "C2–N6": 1.46, "N6–C7": 1.31, "C7–C8": 1.5, "C7–N12": 1.37, "N12–C13": 1.46, "Ir1–C17": 1.89, "C17–O18": 1.15, "Ir1–C19": 1.95, "C19–O20": 1.15}, "bader_charge_e": -0.45, "bader_charges_e": {"Ir1": 0.32, "C2": 0.33, "N6": -1.1, "C7": 1.02, "C8": 0.02, "N12": -1.42, "C13": 0.34, "C17": 0.99, "O18": -1.1, "C19": 0.97, "O20": -1.1}, "work_function_eV": {"the_layer_alone": 5.24, "with_it": 4.26}, "structure_Å": "Ir1 0.00 0.00 2.98; C2 2.60 1.40 4.29; H3 2.98 1.47 5.32; H4 3.44 1.54 3.58; H5 1.89 2.22 4.12; N6 1.93 0.13 4.05; C7 2.53 -0.99 4.37; C8 3.84 -1.03 5.08; H9 3.71 -0.83 6.16; H10 4.34 -2.00 4.97; H11 4.51 -0.26 4.68; N12 1.91 -2.16 4.00; C13 2.30 -3.42 4.62; H14 3.24 -3.82 4.20; H15 2.42 -3.30 5.71; H16 1.51 -4.16 4.44; C17 -0.79 1.42 3.95; O18 -1.22 2.24 4.64; C19 -1.00 -1.31 4.02; O20 -1.73 -1.90 4.69; B(l) 1.15 -1.20 1.33; B(l) 0.36 1.68 1.61; B(l) -1.20 0.00 1.27; B(l) 1.00 -2.11 2.84"}, "notes": ["Ir(Me-amd)(CO)2* is bound differently on the clean face (Ir to 3 Ir; C to 1 Ir (×2)), so the two faces' values are of unlike states."], "doubts": ["Some of these results are doubtful; see the notes after them."], "notes_on_the_results": {"doubts": ["Ir(Me-amd)(CO)2* moves an atom of the slab or the layer by 1.29 Å, so it doesn't simply lie on the face as that was cut."]}, "run_times": ["a search for a fragment's layers with the learned potential PET-MAD (188 atoms): 7,810 s on 16 vCPUs (Intel Xeon).", "anneals by molecular dynamics, and relaxations with a learned potential, and not DFT (187 atoms): 65 s on one shared H100.", "relaxations with a learned potential, and not DFT, 2 runs (187 to 207 atoms): 2 to 44 s each on one shared H100.", "rev-vdW-DF2 relaxation of a slab in our DFT code, 10 runs (187 to 207 atoms): 374 to 2,157 s each on 16 vCPUs (AMD EPYC, Intel Xeon).", "a run of our DFT code that needed more memory, 3 runs (187 atoms): 269 to 346 s each on 16 vCPUs (AMD EPYC, Intel Xeon).", "rev-vdW-DF2 single point on a slab in our DFT code, with a search for lower electronic states, 4 runs (187 to 207 atoms): 803 to 3,195 s each on 32 vCPUs (AMD EPYC, Intel Xeon).", "a search for a fragment's poses with the learned potential PET-MAD (207 atoms): 3,785 s on 16 vCPUs (AMD EPYC).", "r²SCAN+rVV10 single point on a slab in our DFT code, with a search for lower electronic states, 2 runs (187 atoms): 612 to 2,041 s each on 16 vCPUs (AMD EPYC, Intel Xeon).", "optB88-vdW single point on a slab in our DFT code, with a search for lower electronic states, 2 runs (187 atoms): 286 to 341 s each on 16 vCPUs (Intel Xeon).", "RPBE single point on a slab in our DFT code, with a search for lower electronic states, 2 runs (187 atoms): 171 to 291 s each on 16 vCPUs (AMD EPYC).", "rev-vdW-DF2 single point on a slab in our DFT code, with a search for lower electronic states, 2 runs (187 atoms): 101 to 121 s each on 16 vCPUs (AMD EPYC).", "rev-vdW-DF2 force constants of an adsorbate by finite differences in our DFT code, 4 runs (207 atoms): 1,567 to 1,846 s each on 16 vCPUs (AMD EPYC).", "r²SCAN+rVV10 single point on a slab in our DFT code, with a search for lower electronic states (207 atoms): 445 s on 32 vCPUs (AMD EPYC).", "optB88-vdW single point on a slab in our DFT code, with a search for lower electronic states (207 atoms): 232 s on 32 vCPUs (AMD EPYC).", "RPBE single point on a slab in our DFT code, with a search for lower electronic states (207 atoms): 148 s on 32 vCPUs (AMD EPYC)."]}